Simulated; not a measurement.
{"formula": "SrCu2SiSe4", "space_group": "I222", "property": "band gap", "method": {"name": "HSE06, without phonons or spin–orbit coupling, but for the values that name the coupling", "program": "dft", "known_error": "In our tests on 80 compounds of Cu or Ag, HSE06 missed the measured gap by 0.35 eV on average, and was usually too narrow."}, "notes": ["Coordinates of k are in the reciprocal axes of the conventional cell."], "caution": "The crystal's structure or ground state is in some doubt; see the notes after the results.", "values": {"band_gap_eV": 1.31, "gap_type": "direct", "valence_top_at": "zone-boundary point k = (0, 0, 1)", "conduction_bottom_at": "zone-boundary point k = (0, 0, 1)", "least_direct_gap_eV": 1.31, "band_gap_with_spin_orbit_eV": 1.31}, "structure": {"cell": {"a": 6.501, "b": 7.235, "c": 8.02}, "sites": [["Sr", "2a", 0, 0, 0], ["Cu", "4j", 0, 0.5, 0.1636], ["Si", "2c", 0, 0, 0.5], ["Se", "8k", 0.2045, 0.1816, 0.6646]], "relaxed_in": "r²SCAN", "starting_structure": "a calculated one, made by putting other elements into a structure from the Materials Project or the Crystallography Open Database and relaxing it with the learned potential PET-OMat"}, "ground_state": {"method": "r²SCAN", "program": "dft", "energy_above_hull_meV_per_atom": 45, "band_gap_eV": 0.65, "magnetic_order": "none"}, "notes_on_the_results": {"notes": ["Spin–orbit coupling doesn't change the gap in r²SCAN on this structure, and so is taken not to change HSE06's.", "The remaining notes are on the crystal's structure and ground state.", "Another structure of this formula, one from our own calculations in space group Ama2, lies 42 meV per atom below the crystal."]}, "run_times": {"this_property": ["HSE06 single point (8 atoms, 96 k-points): 25 s on 16 vCPUs (AMD EPYC).", "r²SCAN+SOC single point with band energies (8 atoms, 96 k-points, with a search for the band edges over many further k-points): 33 s on 16 vCPUs (AMD EPYC).", "Together these used 15 vCPU-minutes.", "Of these, the runs added for a study of the band edges with spin–orbit coupling (methods run: r²SCAN+SOC) used 8.8 vCPU-minutes.", "A calculation may also rest on runs that weren't added for it."]}}